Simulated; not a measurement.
{"formula": "Ti2CuAs3", "space_group": "P-4m2", "property": "optical response and colour of a metal", "method": {"name": "r²SCAN", "program": "dft", "known_error": "In our tests on 21 metals, its reflectance near 633 nm missed the measured one by 4 percentage points in the median, but by 19 to 28 in copper, TiN and AuAl₂, and in an earlier test by 38 in VN."}, "notes": ["The spectrum is that of independent particles, without local fields or spin–orbit coupling. The free electrons' damping isn't calculated, but taken as 0.1 eV. The transitions between bands are smeared by 0.1 eV, and their lifetimes, which would smooth peaks and dips, are left out.", "A reflectance is a flat surface's at normal incidence, and the colour is that of its mirror reflection in daylight. They and ε are means over polarisations. The film is free-standing and has that mean ε, and the sunlight is AM1.5G. The sphere is far smaller than the wavelength, and a value for a range is a mean over photon energy. The dip is the lowest clear local minimum from 390 to 750 nm, and its place is only rough.", "The lowest plasmon is taken as the first energy at which ε₁ rises through zero with an ε₂ under 2, or under 5 if that zero is sharp. The strongest peak of energy loss can lie far higher. Over 8 eV ε₁ often grazes zero, so the plasmon can be many eV wide, and another zero could have counted. Its energy hasn't been tested against measurement."], "values": {"unscreened_plasma_energy_of_free_electrons_eV": 4.11, "least_unscreened_plasma_energy_over_polarisations_eV": 2.46, "polarisation_of_plasmon_and_onset": "across c", "lowest_plasmon_eV": 19.21, "interband_onset_eV": null, "reflectance_percent": {"450 nm": 52, "550 nm": 46, "633 nm": 49, "650 nm": 49}, "permittivity_at_633_nm": {"ε1": 6.4, "ε2": 20}, "dip_in_reflectance": {"wavelength_nm": 550, "reflectance_percent": 46}, "interband_ε2": {"0.5 eV": 22, "0.75 eV": 34, "1 eV": 32, "1.25 eV": 22, "1.5 eV": 20, "2 eV": 19, "3 eV": 24, "5 eV": 9.6}, "colour_CIELAB": {"L*": 74, "a*": 4, "b*": -5, "C*": 6}, "sunlight_absorbed_by_an_opaque_piece_percent": 46, "daylight_through_a_10_nm_film_percent": 24, "width_of_hyperbolic_range_eV": 0.0, "absorption_of_a_small_sphere_in_water_um2_per_um3": {"400 to 700 nm": 9.8, "700 to 1350 nm": 5.6}, "mean_interband_ε2_from_800_to_2500_nm": 27}, "structure": {"cell": {"a": 3.534, "c": 7.728}, "sites": [["Ti", "2g", 0, 0.5, 0.2734], ["Cu", "1a", 0, 0, 0], ["As", "1b", 0.5, 0.5, 0], ["As", "2g", 0, 0.5, 0.6288]], "relaxed_in": "r²SCAN", "starting_structure": "a guess, made by putting other elements into a known structure and scaling its cell"}, "ground_state": {"method": "r²SCAN", "program": "dft", "energy_above_hull_meV_per_atom": 100, "magnetic_order": "none"}, "notes_on_the_results": {"notes": ["The free electrons' plasma energy is 4.11 eV (4.7 across c and 2.5 along c). The plasmon is given for light polarised across c, where the crystal conducts best. That polarisation's ε₁ first rises through zero at 1.33 eV, but with an ε₂ of 18 that is too damped to count as a plasmon. The lowest zero that is sharp, or has little loss, is the plasmon at 19.21 eV.", "Up to 8 eV, the mean ε₂ of the transitions between bands has local peaks of 35 at 0.8 eV and 26 at 2.9 eV. For light polarised across c, the ε₂ of the transitions between bands is already over 1 at 0.3 eV, the lowest energy that is looked at, so no onset is given. A clear window, in which it stays under 1 just above the plasmon, is looked for only where the plasmon lies under 5 eV.", "At 633 nm, depending on the polarisation, it reflects 46% across c and 55% along c, a contrast of 9 points.", "The absorption of a small sphere of it in water has no strong, clear peak between 0.5 and 5 eV, but rises to 55 μm² per μm³ by 5 eV. The sphere's plasmon needs ε₁ near −3.5 and a small ε₂.", "From 0.36 eV to 1.32 eV, ε₁ is negative for one polarisation and positive for another, and that is the widest of several such stretches. But to count as hyperbolic it has to be larger in size than ε₂ in both, and no such range is 0.05 eV wide. Within that stretch it comes nearest at 0.56 eV, where ε is −32 + 33i across c and 26 + 32i along c."]}, "run_times": {"this_property": ["r²SCAN single point with independent-particle optics (6 atoms, 576 k-points, 86 bands, k·p interpolation between the k-points): 61 s on 4 vCPUs (AMD EPYC)."]}}